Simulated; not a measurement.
{"formula": "TbAl4", "space_group": "Imma", "property": "orbital make-up of the electronic states", "method": {"name": "r²SCAN, with Löwdin's projections of the states", "program": "our DFT code", "known_error": "In our tests on 61 crystals, our DFT code and VASP agreed within 0.05 eV on a centre and 1 point on a share nine times in ten, but another choice of orbitals often changes a share by 10 to 60% of itself, and typically moves a centre by 0.1 eV, or by 0.3 for an early metal's d and 0.7 for a metal's p."}, "notes": ["Our DFT code projects the states on free atoms' orbitals, made orthogonal by Löwdin's method, and our own script averages over energy, so counts and shares are approximate.", "A shell's centre is the mean energy of the middle 80% of its filled states, over all its element's atoms, and its marks are the means around their 10% and 90% points. Its count includes its share of the bonds, so a formally empty shell has one too.", "Energies are from the Fermi level, and states are counted down to −17 eV. A shell may have gaps between its marks, so its centre is a mean and needn't be a level. Weight in a distant band can pull a mark far out, and the centre too.", "Densities of states are of both spins, and are converged to about 5%, except beside narrow peaks and in dips. Those at the Fermi level are averaged over about 0.1 eV, so beside a steep edge they take in its tail.", "The rest of the states lies in shells that aren't named, such as most elements' outer s, or in no orbital, as between the atoms. Most metals' empty p shells aren't projected on, so their neighbours' counts and shares take in part of that weight.", "The d shell of Tb is wide enough to take in part of the neighbours' states, so its weight in the filled states and at the Fermi level can be too high.", "The remaining notes are on the crystal's structure and ground state.", "Tb is calculated as trivalent, with its 4f electrons held in the core, so their moment and levels are left out. Its PAW file is pslibrary's, regenerated with an added f projector that was set by agreement with VASP."], "values": {"filled_shells": {"Tb 5d": {"electrons_per_atom": 2.6, "centre_eV": -2.51, "lower_mark_eV": -5.7, "upper_mark_eV": -0.7}, "Al 3p": {"electrons_per_atom": 2.1, "centre_eV": -3.62, "lower_mark_eV": -7.8, "upper_mark_eV": -1.0}}, "states_at_the_fermi_level_per_eV_per_atom": 0.25, "mean_states_per_eV_per_atom_in_ranges_from_the_fermi_level": {"−1.5 to 0 eV": 0.36, "−0.3 to 0 eV": 0.29, "0 to 0.3 eV": 0.25, "0 to 1.5 eV": 0.4}, "shares_at_the_fermi_level_percent": {"Al 3p": 55, "Tb 5d": 26, "the rest": 18}, "states_at_the_fermi_level_per_eV_per_atom_of_its_element": {"Tb 5d": 0.33, "Al 3p": 0.18}}, "structure": {"cell": {"a": 4.405, "b": 6.258, "c": 13.672}, "sites": [["Tb", "4e", 0, 0.25, 0.3875], ["Al", "4a", 0, 0, 0], ["Al", "4e", 0, 0.25, 0.6134], ["Al", "8h", 0, 0.0366, 0.8019]], "relaxed_in": "r²SCAN", "starting_structure": "a calculated one from the Materials Project"}, "ground_state": {"method": "r²SCAN", "program": "our DFT code", "energy_above_hull_meV_per_atom": 13, "magnetic_order_without_4f_moments": "none"}, "notes_on_the_results": {"notes": ["Within 1.5 eV of the Fermi level the density of states, per eV and atom and averaged over about 0.1 eV, is highest (0.59) at −1.35 eV. Within 1.5 eV of the Fermi level it is lowest (0.23) at +0.05 eV."]}, "run_times": {"this_property": ["Our DFT code, r²SCAN single point with density of states (10 atoms, 9×9×9 k-mesh, 16×16×16 k-mesh for the density of states): 30 s on 16 vCPUs (AMD EPYC)."]}}